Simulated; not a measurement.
{"material": "amorphous Ge₃₄Te₅₀S₁₆", "family": "selector and phase-change alloys", "design": {"base": "Te", "second": "Ge", "second_percent": 34, "third": "S", "third_percent": 16, "fourth": null, "fourth_percent": 0}, "nominal_atomic_percent": {"Ge": 34.0, "S": 16.0, "Te": 50.0}, "method": "One cell of this glass, which learned potentials quenched from the melt and DFT then relaxed. One cell's values scatter about the glass's. The melts were cooled under a load, which was chosen to bring six trial glasses near their measured densities. So fast a quench leaves more disorder than a real glass has, and the composition may really crystallise or unmix. VASP then calculated the cells in r²SCAN+rVV10 at one k-point, without spin. A cell counts as relaxed if no force is over 0.15 eV/Å. A learned potential proposes how the ions follow a strain or a field, and directions in which it slides are pinned. That can leave one cell's modulus a fifth too high. The moduli are Voigt's averages, an upper bound. Neighbours are counted within 0.4 Å of the sum of their covalent radii but not across four-membered rings, and their means are over the atoms. The mean bond length averages each kind of bond's median. The formation energy is from the elements' crystals and molecules, whose runs had their own cutoff and k-meshes, with no correction. The electrons' responses are plain r²SCAN's. The spectrum is of independent electrons on a finer mesh, with the empty bands raised by HSE06's shift. Tauc's line is fitted where α is 100,000 to 400,000 per cm. The index is at 1550 nm, from that spectrum alone. The index leaves out the defects' absorption, below the Tauc gap or under 0.25 eV in r²SCAN. A nearly gapless cell's index can be a fifth from the others'.", "check_against_measurements": {"summary": "Against measurements on chalcogenide films and glasses, this method's mean error, and its root-mean-square error in a change, were: density 3% low and 4% (32 cases, and 1 with no value); Young's modulus 14% low and 20% (32 cases); index 7% high and 11% (18 cases); dielectric constant κ 4% high and 24% (8 cases, and 2 with no value); Tauc gap 22% low and 29% (27 cases). Over amorphous materials of all sorts, they were 1% high and 2% for 50 bond lengths, and 1% high and 13% for 53 coordination numbers. Between like materials the Tauc gap did no better than predicting no change. There were too few cases to judge dielectric constant κ. No formation energy or thermal conductivity was compared.", "properties": {"density": {"bar": "met", "least_change_taken_as_resolved": "10%"}, "Young's modulus": {"bar": "missed, with an error in a change of 20%, against a bar of 13% and 44% for predicting no change", "least_change_taken_as_resolved": "22%"}, "refractive index": {"bar": "missed, with an error in a change of 11%, against a bar of 3.5% and 22% for predicting no change", "least_change_taken_as_resolved": "13%"}, "mean bond length": {"bar": "missed, with an error in a change of 2.7% among films, against a bar of 2% and 22% for predicting no change", "least_change_taken_as_resolved": "4%"}, "mean coordination number": {"bar": "missed, with an error in a change of 13% (15% among films), against a bar of 10% and 69% for predicting no change", "least_change_taken_as_resolved": "17%"}}, "failed": {"Tauc gap, between like materials": "an error in a change of 29%, against a bar of 9% and 24% for predicting no change"}}, "atoms_in_the_cell": {"Ge": 34, "S": 16, "Te": 50}, "density_g_per_cm3": 4.902, "youngs_modulus_gpa": 23.239, "mean_coordination": 2.74, "mean_bond_length_angstrom": 2.557, "formation_energy_ev_per_atom": -0.011, "refractive_index": 3.973, "tauc_gap_ev": 0.59, "bulk_modulus_gpa": 17.75, "shear_modulus_gpa": 9.065, "hse06_gap_between_levels_at_gamma_ev": 0.733, "failures": ["It gave no response to a field. Its ε∞ was very uneven or far too large, as a level in the gap can make it, and is left out."], "structure_from_the_learned_potential": {"cubic_cell_side_angstrom": 14.628, "positions_angstrom": {"Ge": [[8.289, 6.457, 4.937], [6.66, 0.828, 10.076], [12.143, 10.589, 12.983], [8.334, 12.82, 4.955], [2.342, 4.605, 1.367], [8.168, 3.823, 2.031], [1.993, 3.814, 3.755], [4.912, 13.781, 6.77], [9.349, 3.977, 7.489], [0.188, 9.548, 10.113], [12.767, 13.647, 10.648], [14.564, 11.465, 2.51], [2.591, 12.828, 8.591], [4.544, 1.731, 11.05], [13.135, 14.585, 1.389], [9.362, 1.369, 13.999], [6.034, 13.701, 13.312], [4.683, 5.421, 9.541], [3.288, 8.757, 7.239], [2.159, 1.154, 10.622], [3.213, 9.568, 2.23], [10.476, 9.939, 4.102], [2.914, 7.305, 3.032], [11.92, 2.09, 9.04], [8.854, 8.577, 12.594], [2.232, 7.362, 5.413], [12.146, 14.318, 3.67], [1.496, 3.827, 11.962], [14.272, 3.036, 3.583], [10.785, 9.999, 9.777], [6.19, 1.668, 1.488], [3.555, 7.631, 9.44], [5.584, 10.056, 14.48], [7.282, 3.862, 8.868]], "S": [[5.43, 9.884, 2.076], [6.959, 3.34, 0.165], [11.039, 11.695, 11.287], [6.869, 5.921, 9.651], [7.834, 2.65, 10.682], [4.788, 12.295, 8.483], [1.8, 13.549, 10.574], [0.283, 13.221, 1.17], [13.825, 0.918, 8.764], [6.921, 2.555, 3.422], [1.058, 6.411, 2.214], [10.69, 2.232, 7.141], [4.897, 1.022, 13.184], [8.63, 11.097, 3.555], [1.31, 1.682, 12.646], [8.95, 4.345, 5.333]], "Te": [[3.458, 1.679, 4.176], [7.529, 13.305, 11.235], [12.715, 8.339, 9.207], [8.091, 10.583, 14.109], [10.994, 11.04, 7.409], [6.892, 0.728, 7.42], [7.66, 14.156, 0.788], [5.024, 9.214, 10.859], [11.667, 14.364, 13.874], [14.521, 2.155, 1.148], [1.199, 3.334, 9.393], [12.966, 13.272, 7.984], [14.136, 9.238, 1.218], [8.732, 12.718, 7.555], [4.888, 7.77, 13.313], [4.252, 4.284, 12.004], [14.622, 11.036, 12.269], [1.333, 10.611, 7.795], [2.427, 14.573, 6.67], [3.654, 1.142, 1.483], [13.075, 5.878, 5.903], [10.413, 2.541, 1.608], [8.381, 9.142, 10.06], [2.173, 4.89, 6.14], [10.367, 5.825, 8.984], [4.884, 3.312, 7.981], [4.698, 5.873, 1.869], [9.748, 8.282, 6.077], [12.775, 4.491, 9.591], [4.057, 12.043, 13.76], [10.556, 0.595, 10.605], [7.906, 6.258, 13.333], [5.748, 9.361, 6.619], [2.002, 9.586, 14.575], [14.385, 8.232, 5.355], [10.202, 4.783, 12.574], [13.68, 1.083, 5.209], [12.319, 4.1, 14.289], [9.595, 0.279, 3.908], [5.747, 13.047, 4.438], [14.618, 5.488, 13.272], [2.18, 11.287, 3.887], [12.445, 4.919, 3.428], [1.294, 7.179, 10.526], [12.729, 11.835, 4.384], [11.029, 8.893, 1.802], [8.533, 6.383, 2.331], [11.416, 8.095, 12.975], [11.225, 11.697, 0.584], [5.781, 6.715, 5.713]]}}, "structure_relaxed_by_dft": {"cubic_cell_side_angstrom": 14.692, "positions_angstrom": {"Ge": [[8.423, 6.647, 4.927], [6.623, 0.866, 10.291], [12.217, 10.819, 13.101], [8.51, 12.992, 5.028], [2.462, 4.606, 1.275], [8.083, 3.892, 1.94], [2.047, 3.755, 3.694], [5.07, 13.747, 6.887], [9.365, 4.135, 7.499], [0.489, 9.499, 10.527], [12.878, 13.9, 10.809], [14.565, 11.486, 2.486], [2.855, 12.577, 8.769], [4.315, 1.474, 11.103], [13.13, 0.003, 1.35], [9.135, 1.254, 13.971], [6.044, 13.664, 13.426], [4.724, 5.299, 9.599], [3.241, 8.638, 7.25], [1.945, 0.795, 10.289], [3.11, 9.575, 2.306], [10.585, 10.061, 4.053], [2.751, 7.313, 3.097], [12.04, 2.356, 8.956], [8.963, 8.654, 12.712], [2.038, 7.262, 5.494], [12.153, 14.45, 3.643], [1.399, 3.601, 11.945], [14.332, 3.09, 3.47], [10.946, 10.269, 9.908], [6.09, 1.698, 1.494], [3.566, 7.462, 9.418], [5.568, 9.918, 14.633], [7.375, 3.853, 8.976]], "S": [[5.354, 9.779, 2.172], [6.78, 3.386, 0.139], [11.124, 12.017, 11.389], [6.87, 5.899, 9.783], [7.827, 2.693, 10.848], [5.031, 12.066, 8.417], [2.515, 13.226, 10.858], [0.123, 13.222, 1.091], [14.022, 1.335, 8.633], [6.871, 2.627, 3.391], [1.022, 6.316, 2.103], [10.84, 2.514, 7.041], [4.84, 0.873, 13.277], [8.736, 11.263, 3.616], [1.128, 1.45, 12.425], [8.799, 4.462, 5.357]], "Te": [[3.353, 1.528, 4.209], [7.667, 13.453, 11.411], [12.876, 8.582, 9.629], [8.051, 10.572, 14.294], [11.347, 11.202, 7.547], [7.014, 0.655, 7.654], [7.582, 14.226, 0.882], [4.675, 9.204, 11.034], [11.572, 14.48, 13.925], [14.66, 2.088, 1.064], [1.093, 3.929, 9.376], [13.27, 13.671, 8.108], [14.156, 9.191, 1.321], [9.111, 12.963, 7.593], [4.854, 7.647, 13.476], [4.152, 4.094, 11.989], [14.656, 11.382, 12.382], [1.39, 10.514, 7.947], [2.53, 14.391, 6.91], [3.593, 0.984, 1.538], [12.995, 5.403, 5.938], [10.29, 2.592, 1.34], [8.54, 9.358, 10.201], [2.325, 4.774, 6.108], [10.24, 6.129, 8.898], [5.035, 3.315, 7.92], [4.703, 6.018, 1.919], [10.043, 8.419, 6.092], [12.779, 4.856, 9.429], [4.115, 11.949, 13.896], [10.694, 0.865, 10.56], [8.108, 6.251, 13.312], [5.529, 9.515, 6.335], [1.918, 9.663, 0.011], [14.17, 7.885, 5.712], [10.406, 4.977, 12.386], [13.776, 1.127, 5.104], [12.443, 4.105, 14.233], [9.64, 0.389, 3.88], [5.939, 13.253, 4.493], [0.145, 5.382, 13.423], [2.1, 11.416, 3.873], [12.404, 4.828, 3.304], [1.211, 6.773, 10.24], [12.756, 11.961, 4.422], [11.018, 8.987, 1.759], [8.613, 6.457, 2.289], [11.535, 8.275, 13.13], [11.137, 11.835, 0.593], [5.901, 6.824, 5.676]]}}, "run_times": ["melt and quench on a learned NEP in LAMMPS, and an anneal on PET-MAD-S 1.6, 6 runs (100 atoms): 845 to 1,096 s each on 4 vCPUs (AMD EPYC).", "r²SCAN+rVV10 relaxation in VASP, 6 runs (100 atoms): 589 to 1,373 s each on 16 vCPUs (AMD EPYC).", "r²SCAN response to a field in VASP, 4 runs (100 atoms): 1,687 to 5,122 s each on 16 vCPUs (AMD EPYC, Intel Xeon).", "r²SCAN+rVV10 force constants in VASP, 4 runs (100 atoms): 483 to 749 s each on 16 vCPUs (AMD EPYC, Intel Xeon).", "r²SCAN+rVV10 elastic constants in VASP, 6 runs (100 atoms): 677 to 1,583 s each on 16 vCPUs (AMD EPYC, Intel Xeon).", "HSE06 levels in VASP, 4 runs (100 atoms): 136 to 255 s each on 16 vCPUs (AMD EPYC).", "r²SCAN optical spectrum in VASP, 4 runs (100 atoms): 553 to 1,077 s each on 16 vCPUs (AMD EPYC)."]}